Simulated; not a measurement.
{"material": "amorphous Si₈₉Zr₁₁ oxynitride with 40% N", "nominal_atomic_percent": {"N": 25.0, "O": 37.5, "Si": 33.38, "Zr": 4.13}, "how_its_cells_were_made": "The learned potential PET-MAD-S 1.6 cooled 6 melts of about 97 atoms (starting temperature 3800 to 4300 K) at 84 to 94 K/ps, with its pressure corrected to DFT's, to 45% of their starting temperature, and then to 300 K in a few ps. VASP, in r²SCAN+rVV10 without spin, then relaxed each glass's atoms and volume at 0 K. Springs kept the hot anions from pairing. So fast a quench leaves more disorder than a real glass has, and the composition may really crystallise or unmix.", "cell": "Number 3 of 6. One cell's values scatter about the glass's.", "atoms_in_the_cell": {"N": 24, "O": 36, "Si": 32, "Zr": 4}, "structure": {"method": "A learned potential's quench, last relaxed in r²SCAN+rVV10 by our DFT code.", "cubic_cell_side_angstrom": 10.618, "positions_angstrom": {"N": [[7.01, 4.05, 9.81], [7.96, 4.43, 5.28], [1.44, 5.55, 3.13], [0.52, 1.87, 5.58], [4.55, 3.97, 10.05], [3.27, 1.73, 5.45], [10.24, 3.09, 3.21], [1.62, 3.08, 7.42], [8.21, 9.57, 5.3], [3.86, 6.74, 3.15], [5.78, 9.11, 4.58], [1.86, 1.4, 3.01], [1.01, 5.82, 7.94], [2.79, 9.65, 4.04], [2.23, 7.05, 5.43], [6.45, 7.61, 2.77], [3.57, 6.17, 7.67], [5.63, 6.16, 0.93], [8.02, 1.7, 6.05], [4.14, 9.69, 9.07], [9.4, 5.46, 9.73], [5.81, 1.36, 9.25], [6.18, 10.42, 7.05], [5.28, 8.99, 0.95]], "O": [[10.06, 0.35, 3.62], [7.5, 2.65, 3.45], [6.96, 9.42, 9.35], [8.86, 6.29, 7.22], [9.44, 2.64, 9.99], [5.8, 6.47, 9.12], [2.83, 2.31, 0.58], [0.29, 8.9, 4.94], [8.54, 4.05, 1.36], [0.02, 7.13, 0.78], [0.3, 4.58, 5.31], [7.95, 7.46, 0.52], [9.39, 8.16, 9.2], [8.84, 10.34, 7.71], [4.24, 3.51, 7.29], [8.8, 1.44, 1.57], [3.46, 4.54, 4.92], [4.52, 0.84, 3.18], [5.66, 7.83, 6.89], [9.29, 5.6, 3.3], [6.37, 5.02, 3.26], [2.87, 7.95, 0.34], [8.78, 8.59, 3.22], [0.62, 1.05, 0.58], [6.19, 5.41, 6.87], [9.73, 3.91, 7.5], [5.62, 2.97, 5.01], [2.29, 4.87, 0.19], [2.98, 10.39, 1.0], [2.05, 0.38, 7.59], [3.76, 9.5, 6.42], [9.2, 10.5, 10.23], [4.06, 3.98, 2.18], [7.56, 6.81, 4.95], [6.05, 2.4, 1.07], [1.91, 8.43, 7.76]], "Si": [[8.57, 9.57, 9.09], [9.68, 1.26, 0.21], [7.34, 2.85, 5.2], [4.13, 3.23, 5.73], [3.83, 9.26, 0.09], [0.24, 3.38, 6.45], [2.09, 6.88, 7.21], [7.35, 8.45, 4.17], [9.34, 7.06, 10.4], [9.55, 9.59, 4.29], [2.77, 5.87, 4.21], [2.97, 9.67, 7.82], [5.36, 9.26, 6.2], [6.45, 7.73, 1.03], [5.21, 6.49, 7.61], [5.9, 2.72, 10.05], [8.63, 4.04, 10.32], [0.36, 1.67, 3.88], [3.09, 0.75, 4.02], [8.78, 2.81, 2.38], [0.04, 4.72, 3.71], [7.66, 5.72, 6.34], [5.4, 6.2, 2.61], [7.82, 5.46, 3.94], [1.85, 8.6, 4.89], [9.99, 5.42, 8.09], [2.04, 1.08, 1.31], [5.8, 10.46, 8.74], [7.8, 0.13, 6.5], [3.42, 3.79, 0.7], [5.8, 5.23, 10.16], [1.93, 1.65, 6.58]], "Zr": [[1.81, 6.55, 1.25], [4.6, 9.0, 2.98], [2.82, 4.39, 8.45], [5.43, 2.65, 2.82]]}}, "density": {"method": "The volume that VASP's r²SCAN+rVV10 gave after the learned potential's quench.", "known_error": "It was 4% from the measured density (root mean square) in 45 oxide glasses and dense films.", "g_per_cm3": 3.02}, "thermal_conductivity": {"method": "Calculated by the harmonic theory of Allen and Feldman, in r²SCAN+rVV10 without spin, by our plane-wave PAW DFT code. That relaxed the cell's atoms again at its volume, to 0.003 eV/Å, and found its force constants by perturbation theory, at 500 eV and Γ. They were interpolated to 4×4×4 wavevectors, with the long-ranged forces of the Born charges. A mode's diffusivity sums its couplings to the others by the heat flux, and we gave that sum's delta function a Gaussian's standard deviation of 1.7 meV, which is four spacings of the lower half of the modes. The modes have Bose–Einstein statistics, and the structure is frozen at every temperature. Anharmonicity, the long free paths of sound waves, any electrons' heat and a film's interfaces are left out.", "known_error": "It usually reads low, and it failed its check on films. For about 55 bulk oxide glasses at room temperature, it gave a median 0.8 of the measured value, and 0.65 to 1.1 for eight in ten. About a quarter of those were measured as diffusivities, which we multiplied by our own heat capacities. For 19 oxide and nitride films the median was 0.8 too, but that range was 0.5 to 1.6, and it predicted the changes between one laboratory's films no better than assuming none. In–Zn and In–Ga–Zn oxides read 0.45 to 0.75, and no oxide of Hf or Zr could be checked. Other temperatures are nearly unchecked, and the cold values can be much lower still, as Si₃N₄'s was at 100 K.", "at_300_k_w_per_m_k": 1.02, "along_x_y_and_z_at_300_k_w_per_m_k": [1.06, 1.06, 0.946], "by_temperature_w_per_m_k": {"100 K": 0.448, "150 K": 0.663, "200 K": 0.819, "250 K": 0.934, "300 K": 1.02, "400 K": 1.14, "500 K": 1.22, "600 K": 1.26}}, "dielectric_response": {"method": "Perturbation theory in r²SCAN+rVV10 by our DFT code, on a shifted 2×2×2 mesh, with the ions' part from the harmonic modes at Γ. One soft mode can dominate that part in a cell.", "known_error": "These weren't themselves checked against measurements. In 356 oxide cells both constants were a median 2% above those of a method in VASP, whose static constant erred by about 25% against measured oxides. That one was 1.6 to 1.8 times too high for five of nine films with much La or Zr, and only 0.4 to 0.6 of the four highest measured constants, those of Nb₂O₅, SrTa₂O₆, LaLuO₃ and a bismuth borate.", "electronic_dielectric_constant": 3.24, "static_dielectric_constant": 6.98, "mean_born_charges_e": {"N": -2.26, "O": -1.92, "Si": 3.33, "Zr": 4.18}}, "run_times": ["r²SCAN+rVV10 relaxation, perturbation theory with a field and Allen–Feldman sums in our DFT code (96 atoms): 358 s on 16 vCPUs (AMD EPYC)."]}